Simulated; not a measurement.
{"what": "Decomposition of MoBr3 in the gas", "formula": "MoBr3", "about": "The first step by which one uncharged molecule falls into two, in the gas, which competes with atomic layer deposition. Routes of several steps, chains of radicals, reactions between molecules and those on surfaces weren't searched, and any of them can be far faster. The molecule is a precursor, a co-reactant or a possible by-product of a cycle that deposits a conductor, and may never have been made. Formulas show which atoms are joined, and no multiple bonds.", "method": {"program": "The DFT code, in Gaussian basis sets, with all electrons and scalar relativity (X2C), but for the values that are marked as in plane waves.", "search": "The learned potential OrbMol-v2 searched each species' shapes, conformers and spins. It also ranked the breaking of every bond outside a ring, and the usual eliminations, in which an atom or group moves through a ring of up to six to another that then leaves. It sought the saddles of up to six with low products. DFT followed the loss of each ligand from a metal, and what the potential found likeliest of the rest. Retro-ene steps, those that break two bonds of a ring, and most within one alkyl group weren't searched.", "structures": "The lowest few forms of each low spin, and the saddles, were relaxed in PBE0-D3(BJ), which also gave the harmonic vibrations. That used x2c-TZVPPall on C and H, and the energies' basis on other atoms.", "energies": "Single points on those structures, each with a search for lower electronic states, in x2c-TZVPPall (quadruple zeta from K on) with added diffuse functions, and with no counterpoise correction. Open shells are unrestricted, and so is a singlet where that lowers it. Each species has the spin that is lowest in ωB97M-V, which is the main method, and a saddle has the molecule's. ωB97M(2) is a double hybrid, which can fail badly for a partly filled d shell.", "CCSD(T)": "On restricted Hartree–Fock orbitals, in x2c-TZVPPall, plus MP2's change on going to x2c-QZVPPall with added diffuse functions. Hf to Hg instead have cc-pwCVTZ-PP and cc-pwCVQZ-PP, with core potentials. The valence is correlated, with any shells just under it. It isn't extrapolated to a complete basis.", "plane_waves": "Four functionals that are used on metals' surfaces are shown for comparison, and enter no rate. They are PAW single points on the same structures and spins, with 10 Å or more between periodic images, and cutoffs centred on 510 or 570 eV. RPBE has no dispersion, and optB88-vdW is close kin to rev-vdW-DF2, so their agreement shows little.", "thermal_terms": "An ideal gas of rigid rotors with unscaled harmonic vibrations, in one conformer. The entropy of modes under about 100 cm⁻¹ is damped by Grimme's formula. All the methods share these terms, and the spin–orbit shift.", "charges_and_bond_orders": "Intrinsic charges come from the DFT code's own form of intrinsic atomic orbitals, and bond orders are Wiberg–Mayer indices in similar orbitals.", "rates": "A channel with a saddle has transition-state theory's rate, with no tunnelling. One without is a rough ceiling, as no path was calculated: the equilibrium constant, times the rate at which its products would rejoin at every collision of hard spheres 5 Å across. That ceiling and kT/h cap every channel. A barrier to rejoining, a change of spin or the need to line up can make the real rate lower by powers of ten. Each is then slowed to 100 Pa of N2 by Lindemann and Hinshelwood's formula, with strong collisions and harmonic states. They're forward rates alone, and an error of 10 kJ/mol changes one 8-fold at 300 °C. The shared entropies' error can be tenfold too, and isn't in the spread."}, "check_against_measurements": "On 30 measured transition metals' bond enthalpies (nearly all to F, Cl or methyl, and none of them to Zr or Hf), ωB97M-V is off by a mean of 18 kJ/mol (4.8%), and passes the marks that were set beforehand. Those had too few cases like this molecule's fastest channel to check it. Against 5 measured rates of silanes' and aluminium alkyls' eliminations at high pressure, the rates were off by a mean factor of 18.1 in ωB97M-V, 19.8 in PBE0-D3(BJ) and 86.0 in r²SCAN-D4. As free-energy barriers, in ωB97M-V, 8 differences between them of over 0.2 eV (0.68 on average) were 29% off, and 100% had the right sign. So ωB97M-V missed our pass mark (tenfold, with differences under 50% off and 85% right in sign). No transition metal's rate was checked, nor the slowing at low pressure.", "searched": {"starts_of_the_molecule": 26, "channels_ranked_by_the_learned_potential": 2, "saddles_sought": 0, "saddles_that_it_found": 0}, "channels": [{"reaction": "MoBr3 → MoBr2 + Br", "how": "a ligand leaves the metal", "products_less_the_molecule": {"enthalpy_at_298_K_kJ_per_mol": {"ωB97M-V": 307.6, "PBE0-D3(BJ)": 321.4, "r²SCAN-D4": 331.1, "ωB97M(2)": 325.4, "CCSD(T)": 319.7}, "agreement": "They agree on its sign, and span 24 kJ/mol, or 8% of ωB97M-V's.", "the_same_in_plane_waves": {"rev-vdW-DF2": 348.5, "r²SCAN+rVV10": 334.3, "optB88-vdW": 344.6, "RPBE": 315.1}, "spin–orbit_shift_within_those_kJ_per_mol (self-consistent two-component PBE0's)": -15.3, "PBE0-D3(BJ)_entropy_at_298_K_and_1_bar_J_per_mol_K": 137}, "ceiling_on_the_forward_rate_at_300_°C": {"log10_per_s_in_100_Pa_of_N2": {"ωB97M-V": -14.6, "PBE0-D3(BJ)": -15.8, "r²SCAN-D4": -16.6, "ωB97M(2)": -16.1, "CCSD(T)": -15.7}, "in_ωB97M-V": {"at_high_pressure": {"log10_per_s": -11.0, "Arrhenius_energy_kJ_per_mol": 308, "log10_of_the_prefactor_per_s": 17.1}, "log10_of_the_share_of_10_Pa_of_this_reactant_that_this_step_alone_would_split_at_equilibrium": -8.3}}}], "these_channels_together": {"conditions": "10 Pa of the vapour in 100 Pa of N2. In ωB97M-V at 300 °C the fastest is MoBr3 → MoBr2 + Br, which has only a ceiling. It's for single molecules, with no oligomer counted.", "fastest_of_them_at_300_°C": "the same in every method", "log10_of_the_ceiling_on_the_forward_rate_per_s": {"100 °C": {"ωB97M-V": -28.9, "PBE0-D3(BJ)": -30.7, "r²SCAN-D4": -32.0, "ωB97M(2)": -31.3, "CCSD(T)": -30.5}, "200 °C": {"ωB97M-V": -20.2, "PBE0-D3(BJ)": -21.6, "r²SCAN-D4": -22.6, "ωB97M(2)": -22.1, "CCSD(T)": -21.5}, "300 °C": {"ωB97M-V": -14.6, "PBE0-D3(BJ)": -15.8, "r²SCAN-D4": -16.6, "ωB97M(2)": -16.1, "CCSD(T)": -15.7}, "400 °C": {"ωB97M-V": -10.8, "PBE0-D3(BJ)": -11.8, "r²SCAN-D4": -12.4, "ωB97M(2)": -12.1, "CCSD(T)": -11.6}}, "spread_across_methods_in_powers_of_ten": {"100 °C": 3.1, "200 °C": 2.4, "300 °C": 2.0, "400 °C": 1.7}, "°C_at_which_the_ceiling_on_the_forward_rate_reaches_0.01_per_s": {"ωB97M-V": "over 800", "PBE0-D3(BJ)": "over 800", "r²SCAN-D4": "over 800", "ωB97M(2)": "over 800", "CCSD(T)": "over 800"}, "°C_at_which_MoBr3 → MoBr2 + Br_alone_would_split_1%_of_10_Pa_of_its_reactant_at_equilibrium": {"ωB97M-V": 760, "PBE0-D3(BJ)": "over 800", "r²SCAN-D4": "over 800", "ωB97M(2)": "over 800", "CCSD(T)": "over 800"}}, "species": [{"species": "MoBr3", "spin_in_ωB97M-V": "quartet", "spins_relaxed_in_DFT": ["doublet", "quartet"], "other_low_spins'_electronic_energies_over_it_kJ_per_mol": {"broken-symmetry doublet": {"ωB97M-V": 63.8, "PBE0-D3(BJ)": 64.5, "r²SCAN-D4": 52.8, "ωB97M(2)": 66.6}}, "in_PBE0-D3(BJ)": {"ligands": [{"ligand": "Br", "count": 3, "distances_Å": {"Mo–Br": [2.381]}, "summed_bond_order": 1.0, "intrinsic_charge_e": -0.3}], "centre's_charge_e": {"intrinsic": 0.9, "Bader": 1.39}, "dipole_moment_D": 0.0, "highest_filled_level_eV": -7.13, "orbital_gap_eV": 3.49, "zero_point_energy_kJ_per_mol": 6.4, "entropy_at_298_K_J_per_mol_K": 373, "atoms_Å": "Mo 0.000 0.000 0.000; Br 0.787 1.110 1.954; Br -2.204 0.418 -0.800; Br 1.416 -1.529 -1.152"}}, {"species": "MoBr2", "spin_in_ωB97M-V": "quintet", "spins_relaxed_in_DFT": ["singlet", "triplet", "quintet"], "in_PBE0-D3(BJ)": {"ligands": [{"ligand": "Br", "count": 2, "distances_Å": {"Mo–Br": [2.406]}, "summed_bond_order": 0.97, "intrinsic_charge_e": -0.38}], "centre's_charge_e": {"intrinsic": 0.76, "Bader": 1.05}, "atoms_Å": "Mo 0.000 0.000 0.000; Br 1.297 1.301 1.554; Br 0.131 -2.344 -0.526"}}, {"species": "Br", "spin_in_ωB97M-V": "doublet"}], "relaxed_again_in_plane_waves": {"method": "From the same search, relaxed in rev-vdW-DF2 with the spin held, and with vibrations by finite differences. Its entropy is harmonic, at 1 bar, with softer modes raised to 50 cm⁻¹.", "species": [{"species": "MoBr3", "in_rev-vdW-DF2": {"spin": "quartet", "entropy_at_298_K_J_per_mol_K": 386, "wavenumbers_cm⁻¹_(imaginary_as_negative)": "53 62 62 225 323 324"}, "other_low_spins'_electronic_energies_over_it_kJ_per_mol": {"doublet": {"rev-vdW-DF2": 55.3, "r²SCAN+rVV10": 49.7, "optB88-vdW": 53.2, "RPBE": 57.2}}}]}, "run_times": ["search over shapes, conformers and spins, with the learned potential OrbMol-v2, 2 runs (3 to 4 atoms): 19 s each on 4 vCPUs (Intel Xeon).", "rev-vdW-DF2 relaxations and vibrations in plane waves, in the DFT code (4 atoms): 2,122 s on 8 vCPUs (AMD EPYC).", "single points in four functionals in plane waves, in the DFT code, 5 runs (1 to 4 atoms): 71 to 257 s each on 8 vCPUs (AMD EPYC).", "PBE0-D3(BJ) relaxations and vibrations, in the DFT code, 3 runs (1 to 4 atoms): 6 to 5,259 s each on 4 vCPUs (AMD EPYC).", "single points in four functionals, with PBE0's charges and bond orders, in the DFT code, 4 runs (1 to 4 atoms): 5 to 517 s each on 4 vCPUs (AMD EPYC).", "survey of the ways to fall apart, with the learned potential OrbMol-v2 (4 atoms): 29 s on 4 vCPUs (AMD EPYC).", "PBE0 single points without and with spin–orbit coupling, in the DFT code, 3 runs (2 to 4 atoms): 3 to 82 s each on 4 vCPUs (AMD EPYC).", "CCSD(T) in a triple-zeta basis, and MP2 in a quadruple-zeta one, in the DFT code (4 atoms): 215 s on 16 vCPUs (AMD EPYC).", "CCSD(T) in a triple-zeta basis, and MP2 in a quadruple-zeta one, in the DFT code (3 atoms): 100 s on 8 vCPUs (AMD EPYC).", "CCSD(T) in a triple-zeta basis, and MP2 in a quadruple-zeta one, in the DFT code (1 atoms): 4 s on 4 vCPUs (AMD EPYC)."]}